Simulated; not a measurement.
{"formula": "HgIn2Te4", "space_group": "I-42m", "property": "an insulator's quasiparticle gap, as photoemission measures it", "method": {"name": "a repeat of G₀W₀, starting from the crystal as relaxed in r²SCAN+rVV10", "program": "VASP 6.6.1", "settings": {"start": "r²SCAN"}, "as_run": ["G₀W₀ was repeated only on a coarser k-mesh and with the smaller bases, with no estimate of the repeat's own error. The corrections for finer meshes and for the largest basis are our DFT code's in both results, and are unchecked."], "by_quantity": ["band gap, least direct gap: G₀W₀ from r²SCAN"], "the_first_calculation_in_general": "One step of many-body perturbation theory corrects a starting functional's band edges for screened exchange and correlation. Excitons, phonons and spin–orbit coupling, which usually lower absorption edges, are left out. Started from r²SCAN it averaged 0.1 eV above 24 simple solids' measured gaps, and started from HSE06 0.3, scattering by 0.2. From r²SCAN, shallow filled d levels left gaps too narrow, by 1.4 eV in CuCl and 0.5 in ZnO, probably partly because our basis is incomplete. Our DFT code calculates the quasiparticle levels. Our own scripts extrapolate them in plane waves and k-points, interpolate the corrections onto the crystal's denser bands, and for heavy atoms may estimate spin–orbit coupling from its effect in r²SCAN.", "caveats": ["Two orderings of Hg and In have been reported. This is the one in I-42m, and the one in I-4 is calculated apart."]}, "notes": ["VASP repeated G₀W₀ from r²SCAN on the ground state's structure, with its own PAW files, on 4 k-points. VASP also repeated the runs that extrapolate the basis, up to a cutoff of 165 eV in the screening, on a coarse mesh. The corrections for finer meshes and higher cutoffs are our DFT code's."], "caution": "Some of these results are doubtful; see the notes after them.", "structure": {"cell": {"a": 6.217, "c": 12.663}, "sites": [["Hg", "2a", 0, 0, 0], ["In", "4d", 0, 0.5, 0.25], ["Te", "8i", 0.2794, 0.2794, 0.1131]], "relaxed_in": "r²SCAN+rVV10", "starting_structure": "a guess, made by ordering Hg and In as in a defect stannite, in the cell of an entry of the Crystallography Open Database"}, "values": {"band_gap_by_G₀W₀_from_r²SCAN_in_eV": 1.38, "least_direct_gap_by_G₀W₀_from_r²SCAN_in_eV": 1.38, "excess_of_the_least_direct_gap_over_the_band_gap_by_G₀W₀_from_r²SCAN_in_eV": 0}, "notes_on_the_results": {"notes": ["Band gap by G₀W₀: 1.38 eV with VASP's runs in place of those of our DFT code, against 1.34 from our DFT code alone.", "G₀W₀ was repeated only on a coarser k-mesh and with the smaller bases, with no estimate of the repeat's own error. The corrections for finer meshes and for the largest basis are our DFT code's in both results, and are unchecked."]}, "run_times": {"this_calculation": ["VASP, G₀W₀@r²SCAN quasiparticle energies with their ground state, 3 runs (7 atoms, 4 k-points): from 4.1 min (640 bands, 100 eV screening cutoff) to 12 min (1,264 bands, 165 eV screening cutoff) on 16 vCPUs (AMD EPYC), summing to 21 min."]}}